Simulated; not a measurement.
{"formula": "Ba2Ag2NpS5", "space_group": "C2/m", "property": "lattice thermal conductivity", "of": {"temperature_K": 600}, "method": {"name": "the phonons' Boltzmann equation with three-phonon, four-phonon and isotope scattering but none by spins, and wave-like tunnelling between branches, on forces from r²SCAN+rVV10", "program": "The DFT code, phono3py 4.13 and FourPhonon 1.3, with our own scripts for the force constants", "known_error": "In our tests near 300 K, some in PBEsol, crystals that were too anharmonic for this method or had imaginary modes came out at 0.3 to 4 times the measured value."}, "notes": ["The crystal is taken as perfectly ordered, and any mixing of its elements on one kind of site, as in a solid solution, would usually lower the conductivity, and greatly if their masses differ widely.", "The forces are those of the ferromagnetic state that was calculated, at 0 K. Heat that the spins carry is left out, and so is their scattering of phonons. That scattering would lower the lattice's part, above all where the spins are disordered. In our test at 300 K, MnF₂, MnO and MnTe, and NiO and Fe₂O₃ with a U, came out at 0.7 to 1.4 times their measured conductivities, but Cr₂O₃ at 3.4 times.", "Np is taken as one isotope, and the defects that radioactive decay leaves in a real crystal, which lower its conductivity, are left out.", "Wavevectors q are in the reciprocal axes of the conventional cell.", "The vibrations are calculated without spin–orbit coupling, which can shift them with such heavy atoms.", "We haven't tested the vibrations of any compound of Np, Pu, Am or Cm against measurement.", "The remaining notes are on the crystal's structure and ground state.", "A partly filled 5f shell has several states in r²SCAN, and a calculation can end in one that is up to 0.1 eV per atom above the lowest, with another gap and another ranking of the magnetic orders.", "The ground state's moments on neptunium are the spins alone, without the orbital moments that spin–orbit coupling brings. The real moments on neptunium, and their order, may be quite different, or they may vanish.", "r²SCAN puts the filled 5f levels of neptunium too high and the empty ones too low, so the real gap may be much wider than r²SCAN's.", "r²SCAN+rVV10 can choose the wrong magnetic order, or give one to a crystal that really has none."], "caution": "Some of these results are doubtful; see the notes after them.", "values": {"conductivity_W_per_m_K": null}, "structure": {"cell": {"a": 13.854, "b": 4.179, "c": 9.883, "beta": 118.88}, "sites": [["Ag", "4i", 0.422, 0, 0.6811], ["Ba", "4i", 0.1672, 0, 0.7224], ["Np", "2a", 0, 0, 0], ["S", "2d", 0, 0.5, 0.5], ["S", "4i", 0.1663, 0, 0.2896], ["S", "4i", 0.3911, 0, 0.0565]], "relaxed_in": "r²SCAN+rVV10", "starting_structure": "a guess, made by putting other elements into another crystal's structure, and relaxing or resizing it with learned potentials"}, "ground_state": {"method": "r²SCAN+rVV10", "program": "dft", "energy_above_hull_meV_per_atom": 0, "magnetic_order": "ferromagnetic", "kind_of_order_is_decided_in_this_method": false}, "notes_on_the_results": {"notes": ["The conductivity isn't settled, since at 600 K the calculated widths of its phonons are on average 8.2% of their frequencies, and we trust this perturbation theory only up to 8%. The fitted force constants give no imaginary phonon.", "The solution itself came to 0.80 W/(m K), as a mean over directions. That and the figures below may be far off, and count as no values. In our tests, crystals that were too anharmonic mostly came out at 0.4 to 0.9 times their measured conductivities, but CuI at 4 times. The force constants were fitted to the forces in 142 randomly displaced supercells, with Born charges found by perturbation theory with PBEsol+U, on the crystal as relaxed in that, with a U of 4 eV on Np.", "By direction, the solution came to 0.74 W/(m K) along a, 1.10 along b and 0.57 along c, and its principal values are 0.55, 0.74 and 1.10. The lowest lies 10° from the normal to a and b.", "The heat capacity is 1.63 MJ/(m³ K). In displacements as large as classical thermal motion's, the cubic forces are 29% of the harmonic ones. The strongest bonds set that figure, which says little of a loosely held atom. Over all the modes, most of which carry little heat, the phonons' widths are on average 8.2% of their frequencies. Four-phonon collisions make 19% of the scattering of those that carry the heat.", "Half of the heat is carried by phonons below 31 cm⁻¹, and nine tenths below 89, in a spectrum that reaches 314 and whose widest gap runs from 127 to 176. Half is carried by free paths of over 13 nm, in modes that hold 0.69% of the heat capacity. Half is carried by phonons that are faster than 1.8 km/s, and half by those that live longer than 6.2 ps. These medians follow whichever modes still carry the heat, so more scattering can raise them.", "By frequency, in steps of 20 cm⁻¹ from zero, the shares of the heat are 25, 39, 13, 8, 9 and 3%, with 4% above 120. By branch, counted from the lowest at each wavevector, the first 6 carry 24, 24, 24, 3, 3 and 1%, and the other 24 together 21%.", "These are the 8 modes with the largest shares of the heat on this mesh of 1,050 wavevectors, each with its number of equivalent wavevectors, its frequency, speed and lifetime, and their joint share: branch 3 at q = (0, 1/15, 0), ×2, 23 cm⁻¹, 4.2 km/s, 21 ps, 3.5%; branch 3 at q = (0, 0, 1/7), ×2, 18 cm⁻¹, 3.2 km/s, 29 ps, 2.7%; branch 3 at q = (1/5, 0, −1/7), ×2, 21 cm⁻¹, 3.6 km/s, 22 ps, 2.5%; branch 3 at q = (1/5, 0, 0), ×2, 20 cm⁻¹, 3.4 km/s, 20 ps, 2.2%; branch 3 at q = (0, 1/15, 1/7), ×4, 28 cm⁻¹, 3.6 km/s, 9.7 ps, 2.0%; branch 3 at q = (1/5, 1/15, −1/7), ×4, 30 cm⁻¹, 3.8 km/s, 8.3 ps, 1.9%; branch 2 at q = (1/5, 1/15, −1/7), ×4, 16 cm⁻¹, 2.0 km/s, 28 ps, 1.7%; branch 2 at q = (1/5, 1/15, 0), ×4, 17 cm⁻¹, 2.1 km/s, 24 ps, 1.7%. The modes nearest Γ also stand for the longer waves that the mesh misses, so their shares, and those of the lowest frequencies, depend on the mesh. The four-phonon rates are sampled at random, so the lifetime and share of a mode that is scattered mostly that way can be far off.", "It would be 23% higher without four-phonon scattering, the same with one isotope of each element, and 1% lower by relaxation times, which treat every collision as resisting the flow. Tunnelling between modes gives 20% of it, or 0.16 W/(m K), which is left out of the shares of the heat above. Our own correction for the longest sound waves, which phono3py's mesh samples poorly, gives 11% of the conductivity. In grains of 100 nm, whose walls scatter every phonon, it is 0.67 W/(m K), or 84% as much. That includes 0.16 W/(m K) of tunnelling, which was calculated again with the walls' scattering added to the modes' widths. Of the heat in those grains, tunnelling aside, half is carried below 36 cm⁻¹ and nine tenths below 93, and the lowest three branches carry 66%. With tunnelling, the conductivity within such a grain is 0.60 W/(m K) along a, 0.96 along b and 0.47 along c. Tunnelling isn't calculated again for the mean values without four-phonon scattering and with one isotope of each element, but is held at 0.16 W/(m K).", "By the fitted force constants, the lowest optical mode at Γ is 46 cm⁻¹, with 61% of its kinetic energy on Ag and 33% on Ba; and the lowest mode of the waves that double the cell, at q = (0, 0, 1/2), is 29 cm⁻¹, moving the atoms mostly along a, with 33% of its kinetic energy on Ba, 29% on Np, 24% on Ag and 13% on S. Under 40 cm⁻¹ the fit can be off by tens of cm⁻¹, and can hide a weak instability. A mode can be low because its atoms are heavy, so these shares needn't show which atom is held most loosely.", "At 600 K its phonons are strongly damped. Heat then also shifts their frequencies, which is left out, and can change the value by a third or more.", "A separate calculation of its harmonic spectrum, by frozen waves, found no imaginary mode at its own wavevectors.", "The remaining notes are on the crystal's structure and ground state.", "The magnetic order is undecided, since the lowest states are too close to rank with confidence.", "The magnetic order is in doubt, since the runs that ranked the orders may have filled the orbitals differently."]}, "run_times": {"this_property": ["Drawing of randomly displaced supercells: 2 s on 4 vCPUs (Intel Xeon).", "r²SCAN+rVV10 single point, 130 runs (spin-polarised): from 98 s (30 atoms, 12 k-points) to 38 min (50 atoms, 6 k-points) on 16 vCPUs, summing to 25 h.", "r²SCAN+rVV10 single point, 16 runs (50 atoms, spin-polarised): from 7.0 min (2×2×2 k-mesh) to 34 min (24 k-points) on 32 vCPUs, summing to 4.9 h.", "PBEsol+U single point, 6 runs (10 atoms, spin-polarised): from 30 s (24 k-points, light settings) to 3.4 min (192 k-points) on 4 vCPUs (Intel Xeon), summing to 9.0 min.", "PBEsol+U search for the lowest filling of the orbitals, 2 runs (10 atoms, 16 k-points, spin-polarised, light settings): 24 s to 1.9 min each on 4 vCPUs (Intel Xeon).", "PBEsol+U relaxation (10 atoms, 81 k-points, spin-polarised, 6 steps): 78 s on 16 vCPUs (Intel Xeon).", "PBEsol+U single point with band energies, 2 runs (10 atoms, 189 k-points, spin-polarised): 27 s (bands at 32 k-points) and 40 s (bands at 142 k-points) on 16 vCPUs (Intel Xeon).", "PBEsol+U DFPT permittivity and Born charges with their ground state (10 atoms, 189 k-points, 320-point k-mesh for the field's response in a reduced basis, 640-point k-mesh for the sum of the electric susceptibility, spin-polarised): 6.9 min on 16 vCPUs (AMD EPYC).", "phono3py and FourPhonon, phonon Boltzmann transport with three-phonon scattering and randomly sampled four-phonon processes, after a fit of force constants to given forces (10 atoms, 1,050 three-phonon q-points): 6.2 min on 16 vCPUs (AMD EPYC).", "Together these used 566 vCPU-hours."]}}